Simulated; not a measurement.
{"formula": "Zr2Rh2Al", "space_group": "Immm", "property": "plasma frequency and Fermi velocity", "method": {"name": "r²SCAN", "program": "The DFT code and BoltzTraP2 26.3.1", "known_error": "In our tests on 28 metals, its plasma frequencies missed the measured ones by 13% in the median and were mostly too high, most of all in the magnets Fe and FeSn, at 1.7 and 2.6 times the measured."}, "notes": ["BoltzTraP2 interpolated the bands from 356 irreducible k-points. The sums over the Fermi surface are at 300 K, without spin–orbit coupling. The plasma frequency is Drude's, unscreened. All electrons are taken to have one mean free path λ, which isn't calculated. Correlations that make electrons heavier are left out."], "structure": {"cell": {"a": 4.172, "b": 5.533, "c": 7.709}, "sites": [["Zr", "4i", 0, 0, 0.2999], ["Rh", "4g", 0, 0.2607, 0], ["Al", "2b", 0, 0.5, 0.5]], "relaxed_in": "r²SCAN", "starting_structure": "a calculated one from the Alexandria database"}, "values": {"plasma_frequency_eV": 4.23, "rms_fermi_velocity_1e5_m_per_s": 4.0, "resistivity_times_mean_free_path_1e-16_ohm_m2": 12.5, "lowest_plasma_frequency_eV": 3.15, "highest_plasma_frequency_eV": 5.17, "resistivity_times_mean_free_path_along_best_axis_1e-16_ohm_m2": 9.27, "resistivity_times_mean_free_path_along_worst_axis_1e-16_ohm_m2": 20.0}, "ground_state": {"method": "r²SCAN", "program": "dft", "energy_above_hull_meV_per_atom": 47, "magnetic_order": "none"}, "notes_on_the_results": {"notes": ["The plasma frequency is 5.17 eV along a, 4.12 along c and 3.15 along b, with a root mean square of 4.23. On their own k-mesh, these sums have 0.76 states per eV and atom at the Fermi level.", "The resistivity times λ is 9.27 × 10⁻¹⁶ Ω m² along a, 12.2 along c and 20.0 along b, with a harmonic mean of 12.5."]}, "run_times": {"this_property": ["r²SCAN single point with band energies, 3 runs (5 atoms, 576 k-points): from 13 s (bands at 152 k-points) to 18 s (bands at 320 k-points) on 4 vCPUs (AMD EPYC), summing to 45 s.", "BoltzTraP2, band interpolation and Boltzmann transport, 2 runs (5 atoms): 6 s (3 bands, 152 irreducible k-points) and 7 s (4 bands, 356 irreducible k-points) on 4 vCPUs (AMD EPYC).", "Together these used 3.9 vCPU-minutes."]}}